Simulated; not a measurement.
{"material": "amorphous Al₆₁Si₃₂Ti₇ oxide", "family": "silicate, aluminate and oxynitride glasses", "design": {"Al": 61, "Mg": 0, "Sr": 0, "La": 0, "Y": 0, "Sc": 0, "Ta": 0, "Ti": 7, "nitrogen": 0}, "nominal_atomic_percent": {"Al": 22.64, "Si": 11.87, "Ti": 2.6, "O": 62.89}, "method": "A learned potential (a NEP fitted to r²SCAN) cooled 16 melts of about 398 atoms from 3492 K at 7 K/ps in LAMMPS. Anions were kept from pairing in the melts, and any percentage of N in the name is of the anions. The densities and neighbours are the potential's, at 300 K, over the 16 that stayed amorphous. The mean coordination counts the anions around a cation, which lie within 2.4 Å of Al, 2.1 Å of Si and 2.55 Å of Ti. The neighbours are counted in the same way. The rest are means over small cells, which the potential quenched faster. r²SCAN in the DFT code relaxed the atoms without spin, in a cell whose volume the potential had set, and HSE06 was run on the result. A gap lies between a cell's highest filled and lowest empty levels at Γ, so tail and defect states count. The formation energy is from the elements' crystals and O₂ and N₂ molecules, with no correction. The quench is many orders of magnitude faster than any real melt's, and the glass has no hydrogen or pores, so a deposited film may be denser or lighter. This composition may crystallise or unmix when it is really melted.", "check_against_measurements": {"summary": "This method's density was compared with 56 measurements on bulk silicate, aluminate and oxynitride glasses, of which 23 were new after the potential's last refit. It was 4% low on average and 11% low at worst, in the only glass with Ta, and a change between two glasses was off by 3.7% (root mean square). Only one glass had Ti, and every one with nitrogen also had Mg, Sr, Sc, Y or La. The number density is the same quantity over the known mean mass, so it has the same errors. No deposited film was compared, and nor was any gap, formation energy or coordination number.", "properties": {"density": {"bar": "met", "least_change_taken_as_resolved": "8%"}, "number density": {"bar": "met", "least_change_taken_as_resolved": "8%"}}}, "density_g_per_cm3": {"mean": 2.7, "standard_error": 0.012}, "atoms_per_nm3": {"mean": 78.369, "standard_error": 0.333}, "mean_coordination": {"mean": 4.307, "standard_error": 0.014}, "formation_energy_ev_per_atom": {"mean": -3.042, "standard_error": 0.003}, "r2scan_gap_ev": {"mean": 3.397, "standard_error": 0.156}, "hse06_gap_ev": {"mean": 4.785, "standard_error": 0.153}, "each_glass_density_g_per_cm3": [2.699, 2.591, 2.671, 2.704, 2.652, 2.76, 2.744, 2.706, 2.651, 2.71, 2.708, 2.697, 2.768, 2.737, 2.657, 2.747], "neighbours": {"Al": {"O": {"number": 4.381, "distance_angstrom": 1.818}}, "Si": {"O": {"number": 4.001, "distance_angstrom": 1.631}}, "Ti": {"O": {"number": 5.06, "distance_angstrom": 1.95}}}, "small_cells": {"asked": 6, "relaxed": 6, "with_hse06": 6, "whose_relaxation_ended_early": 0, "with_crystalline_order": 0}, "run_times": ["a learned potential's quench at 7 K/ps in LAMMPS, 4 melts to a run, 4 runs (396 to 399 atoms): 5,288 to 5,336 s each on 4 vCPUs (AMD EPYC).", "a learned potential's quench of 6 small cells in LAMMPS (81 atoms): 313 s on 4 vCPUs (AMD EPYC).", "r²SCAN relaxation, 6 runs (78 to 81 atoms): 13 to 60 s each on 16 vCPUs (AMD EPYC, Intel Xeon).", "r²SCAN single point, 6 runs (78 to 81 atoms): 9 to 15 s each on 16 vCPUs (AMD EPYC, Intel Xeon).", "HSE06 single point, 6 runs (78 to 81 atoms): 17 to 36 s each on 16 vCPUs (AMD EPYC)."]}